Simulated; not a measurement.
{"formula": "Co2RhS4", "space_group": "C2/m", "property": "band gap", "method": {"name": "HSE06, without phonons or spin–orbit coupling", "program": "dft", "known_error": "In our tests HSE06 left no gap in two magnets that are measured to have one of about 1 eV or more."}, "notes": ["The calculation keeps the crystal's symmetry, so it could miss a gap that needs orbitals or charges to order, or atoms to pair.", "An atomic sphere holds only a third to three quarters of a 4d or 5d ion's spin."], "caution": "Some of these results are doubtful; see the notes after them.", "structure": {"cell": {"a": 11.902, "b": 3.357, "c": 5.785, "beta": 116.96}, "sites": [["Co", "4i", 0.2662, 0, 0.2849], ["Rh", "2a", 0, 0, 0], ["S", "4i", 0.1324, 0, 0.4586], ["S", "4i", 0.3602, 0, 0.0194]], "relaxed_in": "r²SCAN", "starting_structure": "a calculated one from the Alexandria database"}, "values": {"band_gap_eV": 0.0, "sizes_of_the_largest_moments_within_atomic_spheres_μB": {"Co": 0.48, "Rh": 0.1}}, "ground_state": {"method": "r²SCAN", "program": "dft", "energy_above_hull_meV_per_atom": 92, "band_gap_eV": 0.0, "magnetic_order": "antiferromagnetic", "kind_of_order_is_decided_in_this_method": false}, "notes_on_the_results": {"notes": ["HSE06's run for the gap ends with other moments than the ground state's: the moment on one Co goes from 0.14 to 0.48 μB.", "The remaining notes are on the crystal's structure and ground state.", "Another structure of this formula, one from the Materials Project in space group Imma, lies 86 meV per atom below the crystal.", "The magnetic order is undecided, since the lowest states are too close to rank with confidence. DFT often gives a metal weak moments that the real one lacks, so this one's may not be real."]}, "run_times": {"this_property": ["HSE06 single point with band energies, 2 runs (14 atoms, 100 k-points, bands at 11 k-points, spin-polarised): 1.9 to 2.0 min each on 16 vCPUs (Intel Xeon).", "PBEsol+U single point, 6 runs (14 atoms, 24 k-points, spin-polarised): 11 to 30 s each on 4 vCPUs, summing to 1.8 min.", "PBEsol+U search for the lowest filling of the orbitals (14 atoms, 24 k-points, spin-polarised, light settings): 35 s on 4 vCPUs (Intel Xeon).", "Together these used 72 vCPU-minutes."]}}